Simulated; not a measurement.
{"formula": "Ni3Pt", "space_group": "Pm-3m", "property": "surface energy and work function", "of": {"face": "(1 0 0)", "terminations": ["2 Ni, with NiPt at 1.81 Å beneath it as cut", "NiPt, with 2 Ni at 1.81 Å beneath it as cut"]}, "method": {"name": "r²SCAN on a slab", "program": "dft", "known_error": "In our r²SCAN tests on four faces of Fe and Ni, work functions were 0.25 to 1.0 eV too low, and Fe's mean surface energy matched measurement; other magnets' are untested."}, "notes": ["The slab was started in the crystal's magnetic order, and no other was tried at the face.", "The surface stress is rough: in our test on one face of a metal, it went from 0.8 to 1.9 N/m with the mesh and the thickness.", "The moments are sizes, for each element's outermost atoms, however deep those lie. Each is within a sphere whose radius is about 0.4 of its atom's shortest bond, so a change in that bond at the face changes the value by that alone.", "The cut breaks 30.5 Ni–Ni (2.56 Å) and 30.5 Ni–Pt (2.56 Å) bonds per nm², for the two new faces together.", "The slab's two sides differ, so its energy and stress are their means, and any pair of numbers is in the order of the terminations.", "The slab is bare and stoichiometric. A learned potential (PET-OMat) chose its cut and starting positions, from which r²SCAN relaxed it, with its middle held. A reconstruction may have been missed, and no other thickness was tried.", "The values leave out spin–orbit coupling.", "The remaining notes are on the crystal's structure and ground state.", "r²SCAN can give a metal moments that are too large, or that the real one lacks, and can choose the wrong order."], "structure": {"cell": {"a": 3.623}, "sites": [["Ni", "3c", 0, 0.5, 0.5], ["Pt", "1a", 0, 0, 0]], "relaxed_in": "r²SCAN", "starting_structure": "a calculated one from the Materials Project", "slab": {"atoms": 12, "thickness_A": 10.9, "surface_cell": {"a": 3.62, "b": 3.62, "gamma": 90.0}}}, "values": {"mean_surface_energy_J_per_m2": 2.39, "work_function_eV": [4.89, 5.26], "mean_tensile_surface_stress_averaged_over_directions_N_per_m": 2.2, "outer_atoms_move_out_from_slab_middle_A": [{"Ni": -0.06}, {"Ni": -0.13, "Pt": -0.02}], "moment_within_spheres_of_topmost_atoms_μB": [{"Ni": 0.95, "Pt": 0.36}, {"Ni": 0.92, "Pt": 0.34}], "their_moment_within_spheres_in_the_crystal_μB": [{"Ni": 0.9, "Pt": 0.36}, {"Ni": 0.9, "Pt": 0.36}]}, "ground_state": {"method": "r²SCAN", "program": "dft", "energy_above_hull_meV_per_atom": 0, "magnetic_order": "ferromagnetic"}, "run_times": {"this_property": ["The learned potential PET-OMat, first guess at the structure, which DFT may not use (4 atoms): 12 s on 4 vCPUs (AMD EPYC).", "The learned potential PET-OMat, screening and relaxations of candidate slabs, 3 runs (at most 96 atoms): from 25 s (1 face) to 78 s (8 faces) on 16 vCPUs, summing to 2.1 min.", "r²SCAN relaxation in a fixed cell, 3 runs (spin-polarised, cell with vacuum, 4 steps): from 2.0 min (20 atoms, 64 k-points) to 22 min (16 atoms, 80 k-points) on 16 vCPUs, summing to 28 min.", "r²SCAN relaxation in a fixed cell (32 atoms, 40 k-points, spin-polarised, cell with vacuum, 5 steps): 66 min on 32 vCPUs (AMD EPYC).", "r²SCAN single point, 4 runs (spin-polarised): from 2.2 min (20 atoms, 121 k-points, cell with vacuum) to 10 min (32 atoms, 88 k-points, cell with vacuum) on 16 vCPUs, summing to 25 min.", "r²SCAN single point, 3 runs (4 atoms, spin-polarised): from 75 s (4,050 k-points) to 4.8 min (4,290 k-points) on 4 vCPUs, summing to 9.4 min.", "r²SCAN single point (16 atoms, 165 k-points, spin-polarised, cell with vacuum): 15 min on 32 vCPUs (AMD EPYC).", "r²SCAN single point, with its SCF unconverged (16 atoms, 165 k-points, spin-polarised, cell with vacuum): 13 min on 16 vCPUs (Intel Xeon).", "r²SCAN relaxation in a fixed cell, with its SCF unconverged (32 atoms, 40 k-points, spin-polarised, cell with vacuum, 1 step): 21 min on 16 vCPUs (Intel Xeon).", "Together these used 68 vCPU-hours.", "These runs were for 4 cuts of its faces together."]}}